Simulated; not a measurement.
{"formula": "MoI2", "space_group": "Cmce", "property": "relaxed structure and ground state", "method": {"name": "revPBE+D3", "program": "dft", "in_general": "The crystal is relaxed with density functional theory in a plane-wave PAW code, using revPBE+D3, with spin. That is revPBE, a GGA functional, with the D3(BJ) correction for dispersion forces. DFT starts from a learned potential's guess (PET-MAD or PET-OMat) where that lies near the starting structure, and from the starting structure too where the guess goes far. A few collinear magnetic orders are tried wherever a moment survives, and the relaxation keeps the starting symmetry unless such an order lowers it. All this is at 0 K, for perfectly ordered crystals, without zero-point energy, spin–orbit coupling or a Hubbard U.", "caveats": ["Spin–orbit coupling, which is left out, may narrow this gap. In our tests on 207 iodides, pooled over methods from PBE and r²SCAN to hybrids and G₀W₀, it took 0.2 eV off the gap in the median, and up to 0.5."]}, "values": {"volume_Å3_per_atom": 32.82, "density_g_per_cm3": 5.9, "formation_energy_eV_per_atom": -0.238, "band_gap_eV": 1.62, "least_direct_gap_eV": 1.62, "magnetic_order": "none"}, "structure": {"cell": {"a": 15.243, "b": 12.457, "c": 12.446}, "sites": [["Mo", "8d", 0.1233, 0, 0], ["Mo", "8f", 0, 0.0641, 0.1378], ["Mo", "8f", 0, 0.138, 0.9365], ["I", "8d", 0.3068, 0, 0], ["I", "8f", 0, 0.1477, 0.3527], ["I", "16g", 0.1278, 0.0777, 0.79], ["I", "16g", 0.1296, 0.2095, 0.0778]], "relaxed_in": "revPBE+D3", "starting_structure": "a measured one from the Crystallography Open Database", "before_relaxation": {"space_group": "Cmce", "cell": {"a": 15.803, "b": 12.562, "c": 12.562}, "sites": [["Mo", "8d", 0.1193, 0, 0], ["Mo", "8f", 0, 0.0654, 0.1356], ["Mo", "8f", 0, 0.1357, 0.9347], ["I", "8d", 0.2968, 0, 0], ["I", "8f", 0, 0.1505, 0.3492], ["I", "16g", 0.1233, 0.0736, 0.7915], ["I", "16g", 0.1237, 0.2086, 0.0733]]}}, "measured": ["Measured at an unlisted temperature: a = 15.803 Å, b = 12.562 Å and c = 12.562 Å (Zhurnal Neorganicheskoi Khimii 26, 1964, 1981; COD 1529547). The relaxed volume is 5.2% smaller. In the measured cell, the relaxed fractional coordinates put every atom within 0.16 Å of its measured place."], "notes_on_the_results": {"notes": ["Relaxed MoI₂: space group Cmce, 36 atoms in the primitive cell, 32.82 Å³ per atom, 5.90 g/cm³", "Neighbours: Mo1, Mo2 and Mo3 have 4 Mo at 2.67 to 2.68 Å and 5 I at 2.77 to 2.87 Å. I1 has 1 Mo at 2.80 Å. I2 has 2 Mo at 2.87 Å (133° apart). I3 and I4 have 3 Mo at 2.77 to 2.79 Å.", "The strongest bonds, judged by their lengths, form layers, and the shortest contact between those is I–I at 3.86 Å.", "DFT ends in this structure both from the starting structure and from a learned potential's guess.", "Formation energy: −0.238 eV per atom, from bcc Mo (space group Im-3m) and solid I₂ (space group Cmce).", "Magnetism: no moments survive from a start with parallel spins.", "Band gap (revPBE+D3): 1.62 eV, direct, at the zone-boundary point k = (0.5, 0.5, 0.5). Spin–orbit coupling, which is left out, may narrow this gap. In our tests on 207 iodides, pooled over methods from PBE and r²SCAN to hybrids and G₀W₀, it took 0.2 eV off the gap in the median, and up to 0.5. Here k is in the reciprocal axes of the conventional cell."]}, "run_times": {"this_calculation": ["The learned potential PET-MAD, first guess at the structure, which DFT may not use (36 atoms): 13 s on 4 vCPUs (Intel Xeon).", "revPBE+D3 single point, 2 runs (36 atoms, 8 k-points, spin-polarised): 42 to 46 s each on 4 vCPUs (AMD EPYC).", "revPBE+D3 relaxation, 4 runs (36 atoms): from 9 s (8 k-points, 2 steps) to 31 s (8 k-points, 7 steps) on 16 vCPUs (AMD EPYC), summing to 87 s.", "revPBE+D3 single point with band energies, 2 runs (36 atoms, 8 k-points): 33 s (bands at 38 k-points) and 46 s (bands at 30 k-points) on 16 vCPUs.", "s-dftd3, D3 dispersion energies at several volumes (36 atoms): 1 s on 4 vCPUs (Intel Xeon).", "Together these used 51 vCPU-minutes."]}}